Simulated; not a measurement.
{"formula": "Ba2CuPO", "space_group": "P2_1/m", "property": "band gap under pressure", "method": {"name": "r²SCAN, from cells of slightly less and more volume with the shape and atoms relaxed, at 0 K", "program": "dft", "known_error": "In our tests of r²SCAN on nine mostly stiff crystals without moments, the gap's dE/d ln V was on average 1.0 eV from the measured one and its dE/dP 7 meV per GPa, though a soft crystal's error per GPa can be many times that."}, "notes": ["The remaining notes are on the crystal's structure and ground state.", "r²SCAN binds monovalent Cu in oxides too weakly against divalent Cu and the metal, by about 0.1 eV for each Cu atom in our test against measurement. So it makes Cu₂O unstable against CuO and Cu, though the real one is stable.", "r²SCAN puts Cu's and Ag's filled d levels too high, so such a compound's gap is typically 0.6 to 1.1 eV too narrow, and can close."], "caution": "Some of these results are doubtful; see the notes after them.", "structure": {"cell": {"a": 6.925, "b": 4.108, "c": 8.755, "beta": 108}, "sites": [["Ba", "2e", 0.2034, 0.25, 0.3872], ["Ba", "2e", 0.2236, 0.25, 0.9672], ["Cu", "2e", 0.5178, 0.25, 0.7474], ["P", "2e", 0.6479, 0.25, 0.2955], ["O", "2e", 0.8316, 0.25, 0.8336]], "relaxed_in": "r²SCAN", "starting_structure": "a calculated one from the Alexandria database"}, "values": {"gap_slope_with_pressure_meV_per_GPa": null, "gap_slope_with_log_volume_eV": null, "least_direct_gap_slope_with_log_volume_eV": 1.37, "hydrostatic_bulk_modulus_GPa": 53.3}, "ground_state": {"method": "r²SCAN", "program": "dft", "energy_above_hull_meV_per_atom": 60, "band_gap_eV": 0.77, "magnetic_order": "none"}, "notes_on_the_results": {"notes": ["With 2% less and more volume (steps of 0.02 in ln V), and the shape and atoms relaxed, the pressure changes by +1.13 and −1.01 GPa, which is a bulk modulus of 53.3 GPa. Each 1% of volume changes a by 0.49%, b by 0.21% and c by 0.32%, and the angles too.", "The r²SCAN gap changes by −26 meV when squeezed and by +15 meV when stretched. Those make no single slope, as the bottom of the conduction bands moves to another k-point when stretched. The squeezed side alone gives a dE/d ln V of 1.32 eV and the stretched side 0.77, and neither counts as a result.", "The least direct gap changes by −26 meV when squeezed and by +28 meV when stretched, so its dE/d ln V is 1.37 eV and its dE/dP is −25.7 meV per GPa."]}, "run_times": {"this_property": ["r²SCAN relaxation in a fixed cell, 9 runs (10 atoms, 144 k-points): from 10 s (2 steps) to 16 s (4 steps) on 16 vCPUs (AMD EPYC), summing to 1.9 min.", "r²SCAN single point with band energies, 2 runs (10 atoms, 96 k-points): 16 s (bands at 55 k-points) and 21 s (bands at 47 k-points) on 4 vCPUs (AMD EPYC).", "r²SCAN single point with band energies (10 atoms, 96 k-points, bands at 66 k-points): 8 s on 16 vCPUs (AMD EPYC).", "Together these used 35 vCPU-minutes."]}}